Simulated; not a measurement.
{"formula": "Mn3RhSe6", "space_group": "R3", "property": "band gap", "method": {"name": "HSE06, without phonons or spin–orbit coupling", "program": "dft", "known_error": "In our tests HSE06 and r²SCAN disagreed on which magnets are half-metals, as on Co₂MnSi and Co₂FeSi, and we have no test of one spin's gap against measurement."}, "notes": ["HSE06 exaggerates a metal's splitting of the spins, and can make a half-metal of one that really has no such gap, or no moments.", "The calculation keeps the crystal's symmetry, so it could miss a gap that needs orbitals or charges to order, or atoms to pair.", "Spin–orbit coupling, which is left out, can open a gap in a partly filled 4d or 5d shell.", "The remaining notes are on the crystal's structure and ground state.", "Without a U, r²SCAN can turn an insulating sulfide or selenide with moments into a metal, as r²SCAN did GaV₄S₈ in our tests, though most such metals had no gap in HSE06 either.", "r²SCAN can give a metal moments that are too large, or that the real one lacks, and can choose the wrong order."], "caution": "The crystal's structure or ground state is in some doubt; see the notes after the results.", "values": {"band_gap_eV": 0.0, "gap_of_one_spin_eV": 1.58}, "structure": {"cell": {"a": 6.446, "c": 17.123}, "sites": [["Mn", "3a", 0, 0, 0], ["Mn", "3a", 0, 0, 0.191], ["Mn", "3a", 0, 0, 0.4947], ["Rh", "3a", 0, 0, 0.6854], ["Se", "9b", 0.0074, 0.698, 0.5933], ["Se", "9b", 0.0236, 0.3475, 0.7579]], "relaxed_in": "r²SCAN", "starting_structure": "a calculated one from the Alexandria database"}, "ground_state": {"method": "r²SCAN", "program": "dft", "energy_above_hull_meV_per_atom": 69, "band_gap_eV": 0.0, "magnetic_order": "ferromagnetic"}, "notes_on_the_results": {"notes": ["The valence and conduction bands overlap, by at least 0.32 eV.", "It is a half-metal in HSE06: the minority spin has a gap of 1.58 eV, with the Fermi level about 0.3 eV above the gap's lower edge.", "In r²SCAN it is a half-metal too.", "The remaining notes are on the crystal's structure and ground state.", "The Mn ions lie on a symmetry axis and, by a rough count from the net moment, may have their d level partly filled, and no run started from a Jahn–Teller distortion that alternates from ion to ion. So r²SCAN could have missed a gap that needs such a distortion, or an order of the orbitals or charges."]}, "run_times": {"this_property": ["HSE06 single point with band energies, 2 runs (10 atoms, 98 k-points, bands at 12 k-points, spin-polarised): 11 to 12 min each on 16 vCPUs (AMD EPYC).", "PBEsol+U single point, 2 runs (10 atoms, 16 k-points, spin-polarised): 6 to 7 s each on 4 vCPUs (AMD EPYC).", "PBEsol+U search for the lowest filling of the orbitals (10 atoms, 16 k-points, spin-polarised, light settings): 10 s on 4 vCPUs (AMD EPYC).", "Together these used 6.0 vCPU-hours."]}}